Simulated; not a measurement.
{"formula": "AgIBr2", "space_group": "C2/m", "property": "effective masses", "method": {"name": "r²SCAN+rVV10 without spin–orbit coupling or phonons, as the bare bands' conductivity masses, averaged over each edge's carriers at 300 K", "program": "The DFT code and BoltzTraP2 26.3.1"}, "notes": ["A carrier's mass is the harmonic mean over directions.", "The distance to the next band is the least at one k-point, among the states within 0.1 eV of the edge.", "Spin–orbit coupling on its heavy atoms can change the masses markedly.", "Coordinates of k are in the reciprocal axes of the conventional cell."], "caution": "Some of these results are doubtful; see the notes after them.", "structure": {"cell": {"a": 7.364, "b": 4.147, "c": 7.941, "beta": 91.53}, "sites": [["Ag", "2a", 0, 0, 0], ["I", "2d", 0, 0.5, 0.5], ["Br", "4i", 0.3371, 0, 0.1863]], "relaxed_in": "r²SCAN+rVV10", "starting_structure": "a calculated one from the Alexandria database"}, "values": {"electron_mass_mₑ": 0.3, "electron_masses_by_direction_mₑ": {"at 15° from [101]": 0.12, "along b": 1.2, "at 20° from [10−1]": 2.6}, "electron_density_of_states_mass_mₑ": 0.74, "effective_density_of_conduction_states_at_300_K_per_cm3": 1.6e+19, "conduction_bottom_at": "zone-boundary point k = (1, 0, 0)", "distance_to_the_next_conduction_band_eV": 3.29, "hole_mass_mₑ": 0.96, "hole_masses_by_direction_mₑ": {"along b": 0.48, "along c": 0.97, "along a": 39}, "hole_density_of_states_mass_mₑ": 2.5, "effective_density_of_valence_states_at_300_K_per_cm3": 9.7e+19, "valence_top_at": "zone-boundary point k = (1, 0, −0.5)", "distance_to_the_next_valence_band_eV": 0.44}, "ground_state": {"method": "r²SCAN+rVV10", "program": "dft", "energy_above_hull_meV_per_atom": 21, "magnetic_order": "none"}, "notes_on_the_results": {"notes": ["The gap of these bands, 0.60 eV, is well under HSE06's with spin–orbit coupling, 1.31, so a light band's mass is probably too light.", "The remaining notes are on the crystal's structure and ground state.", "At its size, the gap in r²SCAN+rVV10 is typically 20 to 40% too narrow, by our tests, and can be under half the real one."], "on_the_method": {"known_error": "These bands' gap is far from HSE06's, which our tests don't cover, and a light band's mass can then be off by a factor of two or more."}}, "run_times": {"this_property": ["r²SCAN+rVV10 single point with band energies, 2 runs (4 atoms, 180 k-points): 23 s (bands at 124 k-points) and 26 s (bands at 266 k-points) on 4 vCPUs (Intel Xeon).", "r²SCAN+rVV10 single point with band energies, 3 runs (4 atoms, 180 k-points): from 6 s to 12 s (both of those: bands at 320 k-points) on 16 vCPUs (Intel Xeon), summing to 26 s.", "BoltzTraP2, band interpolation and Boltzmann transport (4 atoms, 2 bands, 644 irreducible k-points): 8 s on 4 vCPUs (AMD EPYC).", "Together these used 11 vCPU-minutes."]}}